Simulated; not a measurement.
{"material": "amorphous B₄₈C₁₈H₁₈Si₁₆ at 1.914 g/cm³", "family": "covalent amorphous films", "design": {"base": "B", "second": "H", "second_percent": 18, "third": "Si", "third_percent": 16, "fourth": "C", "fourth_percent": 18, "packing": 81}, "nominal_atomic_percent": {"B": 48.0, "C": 18.0, "H": 18.0, "Si": 16.0}, "method": "One cell of this glass, which learned potentials quenched from the melt and DFT then relaxed. One cell's values scatter about the glass's. Springs hindered gas molecules from forming while it was hot, and where there is Si they also hinder any O from bonding to C or H. The density is an input. So fast a quench leaves far more dangling bonds than a real film has, and the composition may really crystallise or unmix. VASP then calculated the cells in r²SCAN+rVV10 at one k-point, without spin. A cell counts as relaxed if no force is over 0.15 eV/Å. A learned potential proposes how the ions follow a strain or a field, and directions in which it slides are pinned. That can leave one cell's modulus a fifth too high. The moduli are Voigt's averages, an upper bound. Neighbours are counted within 0.4 Å of the sum of their covalent radii but not across four-membered rings, and their means are over the atoms other than hydrogen. The mean bond length averages each kind of bond's median, and leaves out bonds to hydrogen. The formation energy is from the elements' crystals and molecules, whose runs had their own cutoff and k-meshes, with no correction. The electrons' responses are plain r²SCAN's. The spectrum is of independent electrons on a finer mesh, with the empty bands raised by HSE06's shift. The index is at 633 nm, from ε∞ in a finite field, with that spectrum's dispersion. A defect's absorption can pull a cell's index below √ε∞.", "check_against_measurements": {"summary": "Against measurements on deposited films, at their measured densities, this method's mean error, and its root-mean-square error in a change, were: Young's modulus 15% high and 31% (9 cases, and 4 with no value); index 31% high and 76% (10 cases, and 7 with no value); dielectric constant κ 4% low and 23% (13 cases, and 1 with no value). Over amorphous materials of all sorts, they were 1% high and 2% for 50 bond lengths, and 1% high and 13% for 53 coordination numbers. The index did no better than predicting no change. No formation energy or thermal conductivity was compared.", "properties": {"Young's modulus": {"bar": "missed, with an error in a change of 31%, against a bar of 22% and 143% for predicting no change", "least_change_taken_as_resolved": "37%"}, "dielectric constant κ": {"bar": "missed, with an error in a change of 23%, against a bar of 15% and 40% for predicting no change", "least_change_taken_as_resolved": "27%"}, "mean bond length": {"bar": "missed, with an error in a change of 2.7% among films, against a bar of 2% and 22% for predicting no change", "least_change_taken_as_resolved": "4%"}, "mean coordination number": {"bar": "missed, with an error in a change of 13% (15% among films), against a bar of 10% and 69% for predicting no change", "least_change_taken_as_resolved": "17%"}}, "failed": {"refractive index": "an error in a change of 76%, against a bar of 3.5% and 18% for predicting no change"}}, "atoms_in_the_cell": {"B": 54, "C": 20, "H": 20, "Si": 18}, "density_g_per_cm3": 1.914, "youngs_modulus_gpa": 113.018, "mean_coordination": 4.413, "mean_bond_length_angstrom": 1.819, "formation_energy_ev_per_atom": 0.224, "pressure_gpa": -3.391, "static_dielectric_constant": 10.116, "refractive_index": 2.888, "bulk_modulus_gpa": 63.398, "shear_modulus_gpa": 46.978, "electronic_dielectric_constant": 8.219, "hse06_gap_between_levels_at_gamma_ev": 1.072, "failures": [], "structure_from_the_learned_potential": {"cubic_cell_side_angstrom": 10.54, "positions_angstrom": {"B": [[0.864, 3.261, 3.429], [8.554, 5.185, 8.357], [1.451, 1.617, 3.577], [0.288, 0.725, 4.688], [5.294, 9.696, 10.235], [9.969, 3.622, 2.607], [7.367, 2.894, 2.584], [8.917, 8.44, 5.68], [6.431, 4.821, 3.462], [2.24, 8.021, 9.541], [7.154, 9.895, 7.417], [10.108, 1.708, 0.587], [4.4, 0.752, 10.165], [9.44, 0.799, 3.497], [6.735, 4.468, 0.649], [5.169, 0.077, 8.739], [8.733, 5.072, 2.113], [9.825, 4.947, 5.501], [2.223, 0.018, 8.175], [0.975, 5.556, 5.957], [3.675, 10.014, 0.617], [3.887, 9.756, 7.72], [2.933, 7.364, 3.602], [9.47, 1.915, 4.878], [3.518, 8.27, 0.165], [5.565, 2.083, 3.555], [3.767, 8.0, 8.613], [6.344, 8.723, 1.334], [8.906, 10.382, 7.309], [1.302, 9.474, 9.177], [7.043, 5.771, 6.1], [3.643, 0.895, 8.604], [8.869, 2.48, 3.34], [2.494, 0.439, 9.98], [9.948, 3.544, 4.408], [6.771, 8.652, 6.262], [6.386, 8.516, 7.943], [7.065, 4.544, 7.492], [6.91, 3.685, 8.822], [0.48, 0.331, 3.013], [10.414, 1.837, 2.305], [0.113, 6.714, 6.581], [6.277, 5.383, 8.803], [10.07, 6.881, 1.544], [8.419, 6.753, 7.341], [9.983, 4.304, 0.929], [5.767, 7.67, 2.293], [0.642, 2.436, 4.962], [2.065, 9.308, 0.226], [2.332, 8.826, 7.947], [8.223, 2.433, 0.215], [8.909, 8.874, 2.921], [5.892, 6.003, 7.341], [8.58, 5.145, 6.675]], "C": [[8.221, 10.34, 3.058], [6.895, 3.124, 10.239], [6.916, 7.256, 7.169], [6.139, 1.888, 2.147], [8.097, 9.753, 6.069], [6.01, 8.786, 4.873], [6.506, 0.621, 8.068], [9.645, 7.726, 6.981], [0.848, 6.503, 2.318], [6.39, 5.701, 10.294], [8.86, 7.896, 4.18], [7.081, 5.744, 4.516], [6.84, 9.715, 0.419], [9.372, 5.734, 0.787], [6.011, 1.316, 4.845], [9.588, 8.4, 1.547], [5.093, 8.923, 8.757], [1.612, 7.549, 2.791], [9.665, 3.038, 10.47], [7.24, 4.419, 2.138]], "H": [[5.15, 1.01, 5.448], [3.754, 10.266, 1.787], [1.846, 8.394, 6.947], [1.634, 0.654, 7.361], [4.178, 9.744, 6.567], [6.54, 2.058, 5.455], [3.284, 5.152, 8.156], [5.828, 6.53, 0.169], [10.174, 0.677, 10.526], [8.75, 1.9, 5.807], [3.673, 1.955, 8.052], [2.623, 1.486, 3.38], [6.323, 1.451, 7.388], [1.879, 1.351, 10.446], [3.695, 4.551, 4.744], [0.735, 4.82, 9.255], [7.136, 1.045, 8.85], [9.18, 0.989, 7.389], [0.504, 10.441, 5.521], [1.67, 6.973, 9.645]], "Si": [[5.276, 2.401, 0.557], [9.892, 9.106, 8.485], [8.205, 6.329, 10.024], [3.947, 6.284, 7.447], [8.536, 8.657, 10.495], [7.084, 10.357, 4.568], [10.118, 3.969, 8.863], [4.604, 8.432, 3.738], [2.774, 6.133, 5.288], [1.305, 4.669, 2.033], [8.958, 5.958, 4.004], [4.041, 6.864, 1.658], [0.831, 9.189, 1.912], [7.466, 0.662, 1.533], [4.616, 3.924, 3.558], [0.557, 3.683, 6.553], [3.692, 4.434, 1.484], [6.926, 7.483, 3.881]]}}, "structure_relaxed_by_dft": {"cubic_cell_side_angstrom": 10.54, "positions_angstrom": {"B": [[0.889, 3.272, 3.46], [8.605, 5.244, 8.328], [1.456, 1.582, 3.661], [0.218, 0.736, 4.679], [5.257, 9.731, 10.296], [10.056, 3.597, 2.493], [7.358, 2.944, 2.509], [8.912, 8.445, 5.702], [6.388, 4.841, 3.39], [2.236, 8.01, 9.545], [7.222, 9.812, 7.628], [10.173, 1.703, 0.521], [4.395, 0.755, 10.179], [9.429, 0.799, 3.45], [6.75, 4.536, 0.53], [5.173, 0.049, 8.778], [8.702, 5.122, 2.114], [9.839, 4.97, 5.481], [2.235, 0.016, 8.183], [0.959, 5.564, 6.009], [3.652, 10.006, 0.638], [3.831, 9.782, 7.708], [2.948, 7.379, 3.555], [9.396, 1.951, 4.785], [3.557, 8.281, 0.178], [5.506, 2.051, 3.52], [3.773, 7.984, 8.561], [6.37, 8.714, 1.382], [8.954, 10.484, 7.273], [1.272, 9.42, 9.172], [7.03, 5.554, 6.048], [3.611, 0.901, 8.64], [8.874, 2.528, 3.221], [2.511, 0.435, 10.017], [9.921, 3.569, 4.321], [6.645, 8.981, 6.257], [6.381, 8.463, 7.95], [7.087, 4.462, 7.51], [6.843, 3.478, 8.75], [0.49, 0.348, 2.984], [10.426, 1.785, 2.231], [0.077, 6.719, 6.621], [6.77, 5.736, 8.688], [10.102, 6.825, 1.591], [8.378, 6.729, 7.313], [9.806, 4.235, 0.899], [5.828, 7.644, 2.341], [0.568, 2.44, 4.982], [2.036, 9.339, 0.235], [2.293, 8.819, 7.958], [8.178, 2.392, 0.133], [8.912, 8.863, 2.908], [5.84, 5.789, 7.232], [8.607, 5.074, 6.657]], "C": [[8.231, 10.322, 3.029], [6.827, 3.143, 10.195], [6.836, 7.019, 7.502], [6.148, 1.904, 2.118], [8.065, 9.767, 6.115], [6.001, 8.775, 4.912], [6.532, 0.584, 8.159], [9.593, 7.748, 7.011], [0.867, 6.497, 2.376], [6.547, 5.822, 10.209], [8.833, 7.897, 4.206], [7.066, 5.694, 4.493], [6.838, 9.688, 0.42], [9.446, 5.693, 0.767], [5.967, 1.281, 4.807], [9.599, 8.354, 1.561], [5.04, 8.913, 8.692], [1.589, 7.596, 2.804], [9.608, 3.011, 10.389], [7.204, 4.482, 2.068]], "H": [[5.103, 0.97, 5.411], [3.746, 10.283, 1.808], [1.796, 8.36, 6.969], [1.623, 0.638, 7.372], [4.137, 9.815, 6.558], [6.489, 2.027, 5.426], [3.166, 5.141, 8.138], [5.954, 6.64, 0.063], [10.269, 0.694, 10.419], [8.611, 1.955, 5.669], [3.664, 1.968, 8.099], [2.649, 1.476, 3.6], [6.398, 1.365, 7.404], [1.891, 1.35, 10.483], [3.786, 4.406, 4.8], [0.776, 4.776, 9.338], [7.132, 1.016, 8.968], [9.07, 1.121, 7.323], [0.39, 10.466, 5.543], [1.664, 6.963, 9.655]], "Si": [[5.208, 2.435, 0.572], [9.865, 9.16, 8.466], [8.355, 6.396, 10.061], [3.92, 6.227, 7.445], [8.576, 8.717, 10.457], [7.099, 10.367, 4.533], [10.156, 3.996, 8.82], [4.623, 8.447, 3.716], [2.706, 6.246, 5.316], [1.562, 4.727, 2.369], [8.97, 5.968, 3.998], [4.094, 6.881, 1.675], [0.835, 9.168, 1.932], [7.445, 0.651, 1.493], [4.611, 3.869, 3.604], [0.562, 3.702, 6.564], [3.768, 4.47, 1.487], [6.957, 7.471, 3.958]]}}, "run_times": ["melt and quenches on learned NEPs in LAMMPS, and an anneal on PET-MAD-S 1.6, 6 runs (112 to 116 atoms): 5,929 to 6,456 s each on 4 vCPUs (AMD EPYC).", "r²SCAN+rVV10 relaxation in VASP, 6 runs (112 to 116 atoms): 610 to 1,330 s each on 16 vCPUs (AMD EPYC, Intel Xeon).", "r²SCAN response to a field in VASP, 3 runs (112 to 115 atoms): 837 to 1,378 s each on 16 vCPUs (AMD EPYC, Intel Xeon).", "r²SCAN+rVV10 force constants in VASP, 3 runs (112 to 115 atoms): 604 to 968 s each on 16 vCPUs (AMD EPYC).", "r²SCAN+rVV10 elastic constants in VASP, 5 runs (112 to 116 atoms): 807 to 1,616 s each on 16 vCPUs (AMD EPYC, Intel Xeon).", "HSE06 levels in VASP, 4 runs (112 to 115 atoms): 61 to 101 s each on 16 vCPUs (AMD EPYC, Intel Xeon).", "r²SCAN optical spectrum in VASP, 4 runs (112 to 115 atoms): 247 to 548 s each on 16 vCPUs (AMD EPYC, Intel Xeon).", "r²SCAN response to a field in VASP, with no result: 61 s on 16 vCPUs (AMD EPYC).", "r²SCAN+rVV10 elastic constants in VASP, with no result: 292 s on 16 vCPUs (Intel Xeon)."]}